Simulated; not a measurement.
{"formula": "CuGa3As2Se2", "space_group": "P-4m2", "property": "point defect", "of": {"defect": "Si on Ga's site", "site": ["Ga", "1d", 0, 0, 0.5]}, "method": {"name": "DD-RSH-CAM supercell at one k-point, with the atoms held where r²SCAN left them after a search in PBEsol, and corrected for its size", "program": "VASP 6.6.1, with our DFT code for the band gap and the permittivities, and pydefect 0.10.1 for the correction", "known_error": "Seventeen donors' levels were 0.19 eV from measured ones on average, but the six deeper than 0.1 eV were 0.4 off and the worst 1.7."}, "notes": ["Those differ slightly, which adds to the error of any difference between the runs, and can by itself fail a check.", "A shallow level's depth isn't the hybrid's own, since the model takes its mass and permittivity from the study in r²SCAN.", "The remaining notes are on the crystal's structure and ground state.", "r²SCAN puts Cu's and Ag's filled d levels too high, so such a compound's gap is typically 0.6 to 1.1 eV too narrow, and can close."], "caution": "Some of these results are doubtful; see the notes after them.", "values": {"host_band_gap_eV": 1.29, "stable_charges": [1, 0], "transition_levels": [{"charges": "+1/0", "above_valence_band_eV": 1.29, "below_conduction_band_eV": 0.0, "kind": "shallow donor"}]}, "structure": {"cell": {"a": 3.976, "c": 11.282}, "sites": [["Cu", "1a", 0, 0, 0], ["Ga", "1d", 0, 0, 0.5], ["Ga", "2f", 0.5, 0.5, 0.2484], ["As", "2g", 0, 0.5, 0.3737], ["Se", "2g", 0, 0.5, 0.8801]], "relaxed_in": "r²SCAN", "starting_structure": "a calculated one, made by putting other elements into a structure from the Materials Project or the Crystallography Open Database and relaxing it with the learned potential PET-OMat"}, "ground_state": {"method": "r²SCAN", "program": "our DFT code", "energy_above_hull_meV_per_atom": 9, "magnetic_order": "none"}, "notes_on_the_results": {"notes": ["Charges from +1 to −1 were calculated, in a supercell of 64 atoms whose images lie 11.2 Å apart. There, at one mean-value k-point, away from Γ, VASP relaxed ten defect structures with PBEsol, and then, with r²SCAN, the best at each charge that the defect held. A relaxation stops, often at its first step in the second functional, once it is predicted to gain under 4 meV more in the first or 8 meV in the second, and that gain is counted. One that runs out of steps may have up to 50 meV left. The size correction (after Kumagai and Oba) uses a static permittivity of 11.5 to 12.3 by axis, from our DFT code's perturbation theory with r²SCAN. That functional gives this crystal a direct gap of only 0.30 eV, so the permittivity is a rough one, from a coarse k-mesh that avoids the points of high symmetry. Of two sites it is on the one that is lowest at a charge of +1, by 0.12 eV in PBEsol. Its other charges were started only there, and on another site its levels may differ.", "VASP then ran DD-RSH-CAM on two of the defect's structures and on the perfect cell, with the atoms held. Those are the states that were stable in r²SCAN or might become so, and the hybrid hasn't tested any other charge. The valence-band top is the perfect cell's highest level, moved by r²SCAN's step from its k-point to the true top, and the gap of 1.3 eV is DD-RSH-CAM's by our DFT code. DD-RSH-CAM's share of exact exchange falls from 100% at short range to 9% at long range, which is the inverse of the crystal's electronic permittivity, and is half way between at 0.4 Å. In our tests DD-RSH-CAM gives Cu₂O its measured gap, but makes those of CuCl, CuBr and CuI 0.5 to 0.8 eV too wide.", "As the Fermi level rises through the gap, the defect's charge goes from +1 to 0. (+1/0) is shallow: no deeper state of its electron was found, and a hydrogen-like model with a calculated band mass of 0.083 free-electron masses binds it by under 0.01 eV. No negative state was found to be stable in the gap.", "Counting from the valence-band top, the study from r²SCAN's energies, in HSE06's gap of 1.0 eV, has (+1/0) shallow, under 0.01 eV from the conduction-band bottom by a hydrogen-like model.", "At a charge of +1, it has 4 As at 2.39 Å, where Ga had 4 As at 2.45 Å.", "In DD-RSH-CAM some of the charge is in a band at a charge of 0, so that state is left out.", "These further numbers aren't settled. A state at a charge of 0 isn't counted, since some of the charge is in a band. If it is counted, then by DD-RSH-CAM's own states, at +1 and 0, (+1/0) lies 0.38 eV inside the conduction band. The energy of so spread an electron depends on the cell. At its one k-point, the perfect crystal's lowest empty level lies 0.78 eV above the conduction-band bottom, and the electron gains up to 0.15 eV by exchange with itself.", "With so narrow a gap in r²SCAN the bands are far from parabolic, so the band mass is rough, and so is a shallow level's depth. Only the nearest neighbours are listed, so longer bonds may be left out."]}, "run_times": {"this_property": ["Our DFT code, r²SCAN DFPT permittivity and Born charges with their ground state (8 atoms, 200 k-points, 1,600-point k-mesh for the density and further k-points of its own for the field's response): 45 s on 16 vCPUs (AMD EPYC).", "Our DFT code, RPA@r²SCAN dielectric matrix at one q-point with its ground state (8 atoms, 4 k-points, 744 empty bands, 150 eV screening cutoff): 13 s on 16 vCPUs (AMD EPYC).", "Our DFT code, DD-RSH-CAM single point (8 atoms, 147 k-points): 80 s on 16 vCPUs (AMD EPYC).", "Our DFT code, DD-RSH-CAM's screened stand-in single point with band energies (8 atoms, 147 k-points, bands at 2 k-points): 1.8 min on 16 vCPUs (AMD EPYC).", "Our DFT code, r²SCAN single point (8 atoms, 50 k-points): 9 s on 4 vCPUs (AMD EPYC).", "Our DFT code, HSE06 single point with band energies, 2 runs (8 atoms, 147 k-points): 71 s (bands at 2 k-points) and 2.4 min (bands at 5 k-points) on 16 vCPUs (AMD EPYC).", "Our DFT code, HSE06 single point (8 atoms, 147 k-points): 47 s on 16 vCPUs (AMD EPYC).", "Our DFT code, r²SCAN single point with band energies (8 atoms, 150 k-points, bands at 4 k-points): 14 s on 4 vCPUs (AMD EPYC).", "Our DFT code, r²SCAN DFPT permittivity and Born charges with their ground state (8 atoms, 50 k-points): 4.5 min on 4 vCPUs (AMD EPYC).", "Our DFT code, r²SCAN DFPT Γ-point phonons with their ground state (8 atoms, 50 k-points): 24 min on 4 vCPUs (AMD EPYC).", "pydefect, finite-size charge corrections, 10 runs: 2 to 3 s each on 4 vCPUs, summing to 22 s.", "Its runs, timed or not, include those on the perfect crystal, and the semilocal search for the defect's structures."]}}